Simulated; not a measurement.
{"fragment": "Ru(cyclo[CH2CHCHCHCHCH])(CO)3", "formula": "RuC9H7O3", "face": "RuAl(100)", "about": "Part of a network of reactions for the thermal atomic layer deposition of RuAl on itself. The slab was cut from the crystal at rev-vdW-DF2's lattice (a = 2.993 Å), and is 8.8 Å thick, with its lowest 57% of atoms held and Al outermost. In rev-vdW-DF2 it had the lowest surface energy of 8 endings of 5 low-index faces that aren't polar, each in its smallest cell, at chemical potentials midway between those of the film's equilibria with its two neighbouring solids. In rev-vdW-DF2's tests of this slab with Cl, CO and an adatom, a finer k-mesh than the energies' moved an energy of adsorption by up to 0.02 eV (0.9%), a wider cell (where the site was the same) by 0.02 eV (0.9%), and more held layers by 0.02 eV (1.2%), where the percentages are of those energies' mean size.", "method": "Plane-wave PAW DFT. rev-vdW-DF2 made the structures and vibrations, from starts that learned potentials proposed, and r²SCAN+rVV10, optB88-vdW and RPBE are single points on those structures. optB88-vdW is close kin to rev-vdW-DF2, so their agreement shows little, and RPBE has no dispersion, so it binds large fragments too weakly. A star marks what is adsorbed. Each fragment is alone in its cell on a clean face, where a film that grows is crowded and rough. Energies are electronic, with no zero-point energy unless they say so. The slab is Al72Ru54, with its lowest 72 atoms held, in a cell of 1.61 nm² by 27.5 Å, with a dipole correction. Its k-mesh is 2×2 shifted for structures and 3×3 for energies, which are extrapolated from a Gaussian smearing of 0.2 eV. Each energy had a search for lower electronic states. rev-vdW-DF2's also tested for a magnet, and the other methods have spin only where it found one. Free molecules and solids were relaxed in rev-vdW-DF2 too, in cells and meshes of their own, and each method has one cutoff for them and the slab. Atoms count as bonded within 1.22 times the sum of their covalent radii plus 0.1 Å, and hollows of different stacking aren't told apart. Wavenumbers are with the slab held still, so by the reduced mass the stretch of a bond to one of its atoms is too low, by up to about half where that atom is much the lighter.", "search": "The learned potential PET-MAD relaxed 112 starts, which were made by docking it at random sites. It then tried 96 changes to the lowest. Another learned potential relaxed 144 more starts. DFT relaxed 5 of the proposed structures. Its state came from none of those searches' starts, but from a second search or a saddle's descent.", "known_errors": ["Against 9 binding energies of H, O and small molecules on Ru, Rh and Ir, derived from measurements, the mean absolute error was 0.33 eV (29% of the mean size) in rev-vdW-DF2, 0.49 (43%) in r²SCAN+rVV10, 0.33 (29%) in optB88-vdW and 0.29 (25%) in RPBE. In rev-vdW-DF2, all of them were too strong. RPBE's error is mostly that of NH₃ and two alkanes, which it binds too weakly or not at all. In rev-vdW-DF2, 7 differences between them of over 0.2 eV (0.61 on average) were 25% off, and 100% had the right sign. So rev-vdW-DF2 missed our pass mark (0.2 eV and 25%, with differences under 50% off and 85% right in sign). Trends between faces are barely tested. No measured case had a halogen, a precursor or a large ligand, or was on Mo or a compound.", "In all 26 whole reactions that were checked against tabulated enthalpies (of metal halides, carbonyls and RuO₄), all four methods put the way from the gaseous precursor to the film too far uphill, by a mean 1.6 to 1.9 eV a molecule (47% to 57% of the mean size). Their spread doesn't show this error, and how it's shared among the steps is unknown.", "A random 75 early fragments were searched again, about three times as hard and from another seed. In rev-vdW-DF2 that found a state over 0.1 eV lower (3% of a mean formation energy) in 6 of them, by at most 0.8 eV. The larger ones among them had had about 50 to 65 starts on PET-MAD, where later ones have 112."], "first_starts_that_became_something_else_on_PET-MAD": {"Ru(cyclo[CH2CHCHCHCHCH])(CO)2* + CO*": 5, "Ru(cyclo[CH2CHCHCHCHCH])(OCCO)(CO)*": 2, "Ru(CO)3* + cyclo[CH2CHCHCHCHCH]*": 2, "Ru(cyclo[CH(CO)CHCH2CHCHCH])(CO)2*": 1, "others": 2}, "formation_energy_eV": {"reaction": "Ru(solid) + 9 CH4(g) + 3 H2O(g) → Ru(cyclo[CH2CHCHCHCHCH])(CO)3* + 17.5 H2(g)", "rev-vdW-DF2": 10.49, "r²SCAN+rVV10": 12.27, "optB88-vdW": 10.01, "RPBE": 13.12, "range": "3.11 eV, 27% of their mean size (2.26 eV without RPBE)", "signs": "agree"}, "in_rev-vdW-DF2": {"bonded": "Ru to 3 Al; C to 1 Al (×3)", "bonds_to_the_slab_Å": {"Ru1–Al(s)": [2.56, 2.79, 3.02], "C6–Al(s)": [2.04], "C11–Al(s)": [2.05], "C15–Al(s)": [2.45]}, "own_bonds_Å": {"C2–C4": 1.37, "C4–C6": 1.47, "C6–C8": 1.53, "C8–C11": 1.54, "Ru1–C13": 2.34, "C2–C13": 1.48, "C11–C13": 1.51, "Ru1–C15": 1.89, "C15–O16": 1.17, "Ru1–C17": 1.95, "C17–O18": 1.16, "Ru1–C19": 1.89, "C19–O20": 1.17}, "bader_charge_e": -2.6, "bader_charges_e": {"Ru1": 0.1, "C2": -0.09, "C4": -0.13, "C6": -0.54, "C8": 0.04, "C11": -0.56, "C13": -0.16, "C15": 0.7, "O16": -1.14, "C17": 0.76, "O18": -1.13, "C19": 0.81, "O20": -1.15}, "work_function_eV": {"clean": 3.39, "with_it": 4.22}, "largest_move_of_a_slab_atom_Å": 0.28, "poses_and_their_eV_above_it_on_the_structures_mesh": [["Ru to 3 Al; C to 1 Al (×3)", 0.0], ["Ru to 4 Al and 1 Ru; C to 1 Al (×3); C to 3 Al and 1 Ru; O to 1 Al", 0.37], ["Ru to 2 Al; C to 1 Al; C to 2 Al and 1 Ru; O to 1 Al", 0.41]], "structure_Å": "Ru1 0.00 0.00 2.04; C2 2.25 2.31 2.84; H3 2.95 1.54 3.20; C4 2.76 3.55 2.58; H5 3.84 3.71 2.72; C6 1.93 4.71 2.22; H7 2.37 5.65 2.60; C8 0.48 4.53 2.70; H9 0.42 4.64 3.80; H10 -0.17 5.32 2.28; C11 -0.05 3.14 2.28; H12 -1.09 3.03 2.64; C13 0.80 2.04 2.87; H14 0.53 1.76 3.90; C15 -0.64 -1.74 2.41; O16 -1.00 -2.73 2.92; C17 -1.66 0.62 2.85; O18 -2.58 0.89 3.50; C19 1.67 -0.57 2.72; O20 2.66 -1.00 3.18; Al(s) 1.91 0.61 0.10; Al(s) -2.24 0.59 0.10; Al(s) -0.19 -1.55 0.01; Al(s) 1.94 4.84 0.18; Al(s) -0.16 2.79 0.26"}, "doubts": ["Some of these results are doubtful; see the notes after them."], "notes_on_the_results": {"doubts": ["In DFT 2 of its 5 starts didn't stay whole, and the lowest of those became Ru(CO)3* + cyclo[CH2CHCHCHCHCH]*, so this minimum may be a high and short-lived one, whose energy is no guide to how strongly the face binds it."]}, "run_times": ["a search for a fragment's poses with the learned potential PET-MAD (146 atoms): 1,659 s on 16 vCPUs (AMD EPYC).", "relaxations with a learned potential, and not DFT (146 atoms): 28 s on one shared H100.", "rev-vdW-DF2 relaxation of a slab, 6 runs (126 to 146 atoms): 84 to 952 s each on 16 vCPUs (AMD EPYC).", "rev-vdW-DF2 single point on a slab, with a search for lower electronic states, 3 runs (126 to 146 atoms): 52 to 442 s each on 16 vCPUs (AMD EPYC).", "r²SCAN+rVV10 single point on a slab, with a search for lower electronic states, 2 runs (126 to 146 atoms): 325 to 376 s each on 16 vCPUs (AMD EPYC).", "optB88-vdW single point on a slab, with a search for lower electronic states, 2 runs (126 to 146 atoms): 91 to 127 s each on 16 vCPUs (AMD EPYC).", "RPBE single point on a slab, with a search for lower electronic states, 2 runs (126 to 146 atoms): 63 to 96 s each on 16 vCPUs (AMD EPYC).", "rev-vdW-DF2 force constants of an adsorbate by finite differences in the DFT code, 4 runs (146 atoms): 980 to 1,198 s each on 16 vCPUs (AMD EPYC)."]}